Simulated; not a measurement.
{"formula": "Cr5Te6Se2", "space_group": "C2/m", "property": "band gap", "method": {"name": "HSE06, without phonons or spin–orbit coupling", "program": "dft", "known_error": "In our tests HSE06 left no gap in two magnets that are measured to have one of about 1 eV or more."}, "notes": ["The calculation keeps the crystal's symmetry, so it could miss a gap that needs orbitals or charges to order, or atoms to pair.", "The remaining notes are on the crystal's structure and ground state.", "Without a U, r²SCAN can turn an insulating sulfide or selenide with moments into a metal, as r²SCAN did GaV₄S₈ in our tests, though most such metals had no gap in HSE06 either.", "r²SCAN can give a metal moments that are too large, or that the real one lacks, and can choose the wrong order.", "r²SCAN's large moments on Cr made several metals' volumes over 5% too large in our tests."], "structure": {"cell": {"a": 12.368, "b": 7.804, "c": 8.989, "beta": 131.72}, "sites": [["Cr", "2a", 0, 0, 0], ["Cr", "4h", 0, 0.2785, 0.5], ["Cr", "4i", 0.2717, 0, 0.0211], ["Te", "4i", 0.0225, 0, 0.3238], ["Te", "8j", 0.2097, 0.2484, 0.1729], ["Se", "4i", 0.4696, 0, 0.6678]], "relaxed_in": "r²SCAN", "starting_structure": "a calculated one from the Open Quantum Materials Database"}, "values": {"band_gap_eV": 0.0}, "ground_state": {"method": "r²SCAN", "program": "dft", "energy_above_hull_meV_per_atom": 10, "band_gap_eV": 0.0, "band_gap_with_spin_orbit_eV": 0.0, "magnetic_order": "ferromagnetic"}, "notes_on_the_results": {"notes": ["Neither spin has a gap at the Fermi level in HSE06."]}, "run_times": {"this_property": ["HSE06 single point with band energies, 2 runs (13 atoms, 45 k-points, bands at 11 k-points, spin-polarised): 93 s to 1.9 min each on 16 vCPUs (AMD EPYC).", "PBEsol+U single point, 6 runs (13 atoms, 2×2×2 k-mesh, spin-polarised): 9 to 20 s each on 4 vCPUs, summing to 92 s.", "PBEsol+U search for the lowest filling of the orbitals (13 atoms, 2×2×2 k-mesh, spin-polarised, light settings): 21 s on 4 vCPUs (Intel Xeon).", "Together these used 62 vCPU-minutes."]}}